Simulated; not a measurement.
{"material": "amorphous SiO₂/largely crystalline HfO₂ with an oxide layer of 75% Y and 25% Sr", "family": "dipole layers between amorphous silica and largely crystalline hafnia", "design": {"dopant": "Sr", "codopant": "Y", "share": 75}, "added_cations_1e14_per_cm2": {"Sr": 1.81, "Y": 5.44}, "method": "Learned potentials made this structure. NEP89 quenched the two films, and PET-MAD relaxed them, and then, with every mass set to 25 u, melted the middle of the stack at 5000 K, held it at 3200 K for 4.5 ps, cooled it to 1400 K in 9 ps and then to 100 K, and relaxed it. r²SCAN at 500 eV (PAW, Γ point, dipole correction) then relaxed it for up to 12 steps, towards 0.12 eV/Å. Atoms tagged 0 stayed where the potentials put them, and those tagged 2 moved as one body. The undoped stacks' and crystalline oxides' values were calculated beforehand in the DFT code, with the same PAW files. A threshold shift is the vacuum step of a blank, which is the same stack with a layer of HfO₂, less this stack's.", "check_against_measurements": "This method missed its check: for six elements, differences between mean shifts were 0.32 V off, where 0.25 was allowed and predicting no change gives 0.44. That supports a large change's direction, and not its size. The other quantities are unchecked. Measured with Sr alone, in other stacks: the most negative of five caps of unknown dose (Kirsch et al., Applied Physics Letters, 2008), whose shifts were 0.25 to 0.6 V in size (Sivasubramani et al., VLSI Symposium 2007). Measured with Y alone, in other stacks: −0.14 V for 0.1 nm of its oxide, and −0.22 V for 0.7 nm (Zheng et al., IEEE Transactions on Electron Devices, 2022).", "limits": "There is no silicon channel, gate metal or fixed charge, and the layer was put at the interface by hand. The potentials have no explicit long-range electrostatics. PET-MAD's energies favour large dipoles more than r²SCAN's do, so it probably exaggerates differences between layers. The slab's free faces can set its gap. The melt's height is fixed by an assumed volume for each oxide, which the added thickness mostly repeats.", "note": "This is one small glass. Its step scatters from glass to glass by 0.6 to 1.2 V, depending on the layer, so only the mean of many is a prediction. A state's shares are as the DFT code divides it among the atoms, and another division would give other shares.", "zero_of_the_shifts": "The blank only adds HfO₂ to HfO₂, which should shift nothing, yet its vacuum step lies 0.26 ± 0.05 V from that of the stack with no layer, for an unknown cause. So the zero of these shifts is unsure by about that much, and those from the blank were mostly more negative than the measured ones.", "threshold_shift_of_all_cells_V": {"mean": -0.587, "standard_error": 0.08, "cells": 128, "mean_from_the_stack_with_no_layer": -0.322}, "r2SCAN": {"vacuum_step_hafnia_less_silica_eV": -1.294, "slab_gap_eV": 4.387, "highest_filled_state_shares": {"O": 0.95, "Si": 0.0, "Hf": 0.05, "Sr": 0.0, "Y": 0.0}, "lowest_empty_state_shares": {"O": 0.4, "Si": 0.0, "Hf": 0.59, "Sr": 0.0, "Y": 0.01}, "threshold_shift_V": -0.001, "largest_force_left_eV_per_angstrom": 0.095, "dopants": {"Sr": {"effective_coordination_number": 4.49, "oxygen_bond_angstrom": 2.538, "share_of_its_oxygens_on_Si": 0.4, "share_of_its_oxygens_on_Hf": 0.6}, "Y": {"effective_coordination_number": 5.08, "oxygen_bond_angstrom": 2.249, "share_of_its_oxygens_on_Si": 0.58, "share_of_its_oxygens_on_Hf": 0.5}}, "Si_O_Si_bridges": 40, "oxygens_on_one_Si": 16, "O_O_bonds": 0}, "structure_from_the_learned_potentials": {"cell_angstrom": [10.5, 10.5, 29.0], "elements": "O O Si O O O O Si O O O Si O O O Si O Si Si O O O O O O O Si O Si Si O O O Si O O Si O Si O Si O O O O Si O O Si O Si O O O O Si O O Si O O Si Si O O Si Si O Si Si O O O O Hf O O O O O O O O O Hf Hf O Hf Hf O O Hf O Hf O O O Hf O Hf Hf O O O O O O Hf Hf O O O Hf Hf O O Hf O Hf O O Hf O O O Hf O O O O Hf Hf O Hf O O O Hf O O O O Hf Hf Sr O O Y Y Y O O O O O Sr O O Y O Y O Y", "tags": "1000100110000110010010110010011010101111100110011111001110000100111100112212111222122212111221121121212122212211121212112222122111122211211121211111111111111111111", "positions_angstrom": [[6.447, 8.985, 9.861], [10.329, 9.98, 5.375], [3.38, 1.358, 6.078], [6.757, 5.049, 8.272], [0.385, 9.552, 10.09], [6.169, 8.656, 5.575], [4.841, 9.188, 7.757], [4.876, 5.954, 16.817], [3.433, 6.864, 11.556], [3.032, 5.545, 5.15], [8.821, 7.913, 5.451], [7.364, 7.682, 6.118], [7.902, 3.769, 6.303], [8.48, 7.608, 10.361], [3.951, 9.214, 10.349], [0.332, 0.782, 6.194], [10.494, 8.426, 7.484], [4.312, 2.021, 9.049], [10.331, 9.633, 8.573], [9.469, 2.91, 8.299], [9.56, 3.932, 10.87], [4.723, 3.605, 8.899], [2.935, 4.489, 10.878], [5.376, 0.795, 9.274], [10.488, 4.592, 6.595], [1.016, 7.548, 5.184], [10.349, 3.59, 9.533], [3.54, 8.05, 5.812], [9.413, 3.357, 6.739], [4.132, 5.407, 11.477], [9.926, 2.745, 13.586], [0.295, 0.471, 7.797], [5.136, 2.973, 14.889], [10.304, 8.426, 5.853], [6.967, 8.77, 14.812], [1.853, 0.997, 5.758], [3.893, 8.409, 11.778], [4.69, 4.779, 12.877], [2.347, 2.977, 10.933], [6.881, 3.262, 10.378], [0.746, 1.922, 13.141], [9.912, 2.078, 5.871], [6.963, 6.157, 5.815], [5.412, 5.513, 10.49], [0.63, 4.944, 9.026], [3.625, 4.202, 5.916], [1.872, 6.428, 7.316], [6.384, 6.506, 16.865], [7.834, 8.456, 9.152], [5.355, 8.37, 12.508], [6.045, 4.328, 9.55], [2.972, 9.039, 12.957], [3.558, 1.579, 7.685], [3.666, 2.724, 5.227], [3.462, 1.932, 10.435], [5.096, 9.69, 9.283], [7.228, 2.423, 13.472], [4.324, 0.111, 5.611], [2.386, 6.914, 5.832], [5.187, 4.408, 6.284], [7.48, 7.823, 7.718], [10.103, 10.042, 11.47], [4.714, 9.126, 6.156], [2.556, 3.998, 7.14], [8.518, 10.485, 11.462], [5.277, 4.513, 14.36], [6.123, 1.738, 14.439], [1.128, 2.661, 9.905], [6.7, 4.818, 6.661], [1.29, 4.928, 7.552], [10.215, 8.854, 12.54], [8.72, 9.764, 8.771], [6.36, 5.772, 23.786], [1.11, 8.526, 22.025], [8.195, 9.909, 15.97], [1.102, 5.798, 21.834], [1.019, 4.804, 17.935], [3.758, 7.024, 17.247], [8.895, 7.941, 16.429], [4.614, 8.528, 22.013], [4.613, 0.553, 21.828], [6.361, 0.522, 23.781], [9.356, 5.288, 15.592], [2.858, 5.773, 23.779], [9.863, 9.646, 22.323], [8.109, 1.809, 23.418], [4.712, 4.576, 17.721], [8.109, 7.058, 23.415], [0.982, 0.567, 19.767], [2.828, 10.248, 20.13], [4.288, 2.292, 18.986], [4.61, 1.811, 23.412], [4.609, 3.276, 22.023], [4.765, 0.38, 19.609], [8.464, 9.847, 17.971], [9.86, 8.211, 23.85], [9.633, 6.921, 19.061], [8.118, 0.276, 19.723], [6.358, 8.213, 23.837], [2.853, 3.561, 18.342], [4.61, 7.063, 23.407], [9.941, 9.69, 20.125], [6.358, 2.963, 23.847], [9.542, 1.698, 19.552], [1.106, 3.274, 22.022], [9.857, 5.769, 23.786], [8.116, 8.523, 22.025], [10.193, 8.434, 17.983], [9.856, 4.393, 22.315], [9.857, 2.961, 23.843], [6.452, 4.517, 20.139], [10.0, 4.507, 20.147], [9.909, 3.358, 18.497], [2.857, 4.394, 22.315], [1.109, 10.228, 17.871], [2.864, 8.212, 23.836], [2.797, 8.73, 17.613], [9.864, 0.52, 23.794], [1.203, 1.197, 16.272], [2.611, 4.709, 20.039], [2.858, 2.962, 23.842], [2.863, 9.645, 22.311], [8.116, 0.547, 21.837], [4.611, 5.798, 21.83], [10.167, 2.417, 16.606], [1.108, 1.809, 23.414], [2.865, 0.521, 23.779], [4.456, 9.769, 18.043], [2.456, 2.692, 16.549], [6.409, 9.642, 20.197], [6.205, 3.393, 18.658], [6.36, 4.394, 22.317], [8.107, 3.27, 22.023], [1.107, 7.06, 23.414], [1.354, 2.321, 18.94], [8.0, 3.621, 17.743], [8.108, 5.797, 21.833], [0.969, 5.95, 19.715], [5.287, 0.562, 13.815], [1.581, 7.779, 19.034], [1.106, 0.551, 21.833], [6.623, 1.504, 19.221], [6.367, 9.646, 22.312], [7.858, 6.648, 15.232], [10.241, 6.329, 11.871], [10.036, 10.248, 15.49], [1.024, 7.787, 16.533], [4.657, 9.247, 14.504], [7.513, 8.519, 12.208], [0.962, 5.745, 15.75], [7.129, 1.231, 15.685], [2.81, 9.596, 15.764], [1.073, 6.705, 13.932], [4.376, 5.512, 15.306], [6.831, 4.882, 14.664], [7.33, 6.803, 19.732], [1.439, 1.052, 14.302], [0.294, 0.939, 11.92], [8.286, 2.285, 11.627], [8.3, 6.879, 13.327], [8.543, 3.262, 15.261], [1.882, 2.866, 12.477], [1.12, 8.839, 14.317]]}, "structure_after_r2SCAN": {"cell_angstrom": [10.5, 10.5, 29.0], "elements": "O O Si O O O O Si O O O Si O O O Si O Si Si O O O O O O O Si O Si Si O O O Si O O Si O Si O Si O O O O Si O O Si O Si O O O O Si O O Si O O Si Si O O Si Si O Si Si O O O O Hf O O O O O O O O O Hf Hf O Hf Hf O O Hf O Hf O O O Hf O Hf Hf O O O O O O Hf Hf O O O Hf Hf O O Hf O Hf O O Hf O O O Hf O O O O Hf Hf O Hf O O O Hf O O O O Hf Hf Sr O O Y Y Y O O O O O Sr O O Y O Y O Y", "tags": "1000100110000110010010110010011010101111100110011111001110000100111100112212111222122212111221121121212122212211121212112222122111122211211121211111111111111111111", "positions_angstrom": [[6.421, 8.983, 9.85], [10.329, 9.98, 5.375], [3.38, 1.358, 6.078], [6.757, 5.049, 8.272], [0.343, 9.534, 10.097], [6.169, 8.656, 5.575], [4.841, 9.188, 7.757], [4.75, 5.953, 16.678], [3.308, 6.869, 11.426], [3.032, 5.545, 5.15], [8.821, 7.913, 5.451], [7.364, 7.682, 6.118], [7.902, 3.769, 6.303], [8.458, 7.622, 10.333], [3.91, 9.244, 10.316], [0.332, 0.782, 6.194], [10.494, 8.426, 7.484], [4.319, 2.022, 9.044], [10.331, 9.633, 8.573], [9.469, 2.91, 8.299], [9.565, 3.907, 10.846], [4.723, 3.605, 8.899], [2.886, 4.479, 10.772], [5.392, 0.803, 9.264], [10.488, 4.592, 6.595], [1.016, 7.548, 5.184], [10.357, 3.584, 9.513], [3.54, 8.05, 5.812], [9.413, 3.357, 6.739], [4.047, 5.432, 11.368], [9.858, 2.786, 13.503], [0.295, 0.471, 7.797], [5.026, 2.945, 14.74], [10.304, 8.426, 5.853], [6.841, 8.724, 14.671], [1.853, 0.997, 5.758], [3.795, 8.394, 11.716], [4.592, 4.787, 12.759], [2.329, 2.964, 10.867], [6.847, 3.332, 10.405], [0.643, 1.938, 13.023], [9.912, 2.078, 5.871], [6.963, 6.157, 5.815], [5.351, 5.577, 10.418], [0.621, 4.951, 9.021], [3.625, 4.202, 5.916], [1.872, 6.428, 7.316], [6.275, 6.461, 16.758], [7.818, 8.48, 9.138], [5.233, 8.301, 12.476], [6.017, 4.366, 9.543], [2.863, 9.011, 12.892], [3.558, 1.579, 7.685], [3.666, 2.724, 5.227], [3.466, 1.918, 10.426], [5.079, 9.702, 9.274], [7.154, 2.345, 13.392], [4.324, 0.111, 5.611], [2.386, 6.914, 5.832], [5.187, 4.408, 6.284], [7.48, 7.823, 7.718], [9.976, 10.046, 11.42], [4.714, 9.126, 6.156], [2.556, 3.998, 7.14], [8.39, 10.461, 11.394], [5.172, 4.49, 14.233], [6.007, 1.689, 14.326], [1.134, 2.637, 9.821], [6.7, 4.818, 6.661], [1.29, 4.928, 7.552], [10.082, 8.882, 12.508], [8.711, 9.779, 8.744], [6.201, 5.71, 23.588], [0.951, 8.464, 21.827], [8.073, 9.861, 15.82], [0.943, 5.736, 21.636], [0.884, 4.752, 17.76], [3.666, 7.076, 17.055], [8.785, 7.902, 16.259], [4.455, 8.466, 21.816], [4.453, 0.491, 21.631], [6.201, 0.46, 23.583], [9.242, 5.248, 15.477], [2.698, 5.711, 23.582], [9.704, 9.584, 22.125], [7.949, 1.747, 23.22], [4.545, 4.582, 17.577], [7.95, 6.996, 23.218], [0.817, 0.521, 19.589], [2.68, 10.157, 19.904], [4.152, 2.245, 18.769], [4.451, 1.749, 23.214], [4.45, 3.214, 21.825], [4.627, 0.346, 19.417], [8.314, 9.785, 17.805], [9.701, 8.149, 23.652], [9.487, 6.861, 18.884], [7.957, 0.228, 19.537], [6.199, 8.151, 23.639], [2.709, 3.513, 18.164], [4.451, 7.001, 23.209], [9.784, 9.633, 19.943], [6.199, 2.901, 23.649], [9.402, 1.633, 19.362], [0.947, 3.212, 21.824], [9.698, 5.707, 23.588], [7.957, 8.461, 21.827], [10.052, 8.382, 17.83], [9.696, 4.331, 22.118], [9.697, 2.899, 23.645], [6.308, 4.424, 19.937], [9.846, 4.445, 19.955], [9.779, 3.288, 18.313], [2.697, 4.332, 22.118], [0.943, 10.173, 17.718], [2.704, 8.15, 23.639], [2.648, 8.733, 17.514], [9.704, 0.458, 23.597], [1.125, 1.121, 16.105], [2.461, 4.649, 19.865], [2.698, 2.9, 23.645], [2.704, 9.583, 22.114], [7.956, 0.485, 21.64], [4.452, 5.736, 21.632], [10.068, 2.339, 16.454], [0.949, 1.747, 23.217], [2.705, 0.459, 23.581], [4.345, 9.768, 17.827], [2.322, 2.661, 16.367], [6.249, 9.594, 20.001], [6.055, 3.34, 18.439], [6.201, 4.332, 22.119], [7.947, 3.208, 21.825], [0.948, 6.998, 23.216], [1.232, 2.267, 18.78], [7.868, 3.551, 17.546], [7.948, 5.735, 21.636], [0.816, 5.884, 19.537], [5.16, 0.519, 13.7], [1.433, 7.711, 18.873], [0.946, 0.489, 21.636], [6.476, 1.472, 19.058], [6.207, 9.584, 22.114], [7.757, 6.591, 15.101], [10.143, 6.319, 11.743], [9.906, 10.205, 15.348], [0.916, 7.743, 16.384], [4.519, 9.23, 14.452], [7.392, 8.51, 12.177], [0.848, 5.692, 15.59], [6.965, 1.168, 15.596], [2.622, 9.672, 15.679], [0.96, 6.673, 13.789], [4.277, 5.499, 15.169], [6.722, 4.844, 14.536], [7.171, 6.722, 19.506], [1.304, 0.995, 14.137], [0.108, 1.002, 11.794], [8.248, 2.268, 11.565], [8.203, 6.836, 13.211], [8.434, 3.217, 15.165], [1.817, 2.853, 12.392], [0.994, 8.796, 14.224]]}, "run_times": ["melt and quench of 2 cells with the learned potential PET-MAD, 64 runs (163 atoms): 2,223 to 6,086 s each on 4 vCPUs (AMD EPYC, Intel Xeon).", "r²SCAN relaxation, 128 runs (163 atoms): 107 to 1,267 s each on 16 vCPUs (AMD EPYC, Intel Xeon).", "HSE06 single point, 4 runs (163 atoms): 440 to 743 s each on 16 vCPUs (AMD EPYC)."]}